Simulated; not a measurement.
{"formula": "Hf6Co16Si7", "space_group": "Fm-3m", "property": "surface energy and work function", "of": {"face": "(1 1 1)", "terminations": ["3 Si, with Co at 0.92 Å beneath it as cut", "Co, with 3 Co at 0.21 Å beneath it as cut"]}, "method": {"name": "r²SCAN on a slab", "program": "dft", "known_error": "In our r²SCAN tests on four faces of Fe and Ni, work functions were 0.25 to 1.0 eV too low, and Fe's mean surface energy matched measurement; other magnets' are untested."}, "notes": ["The slab was started in the crystal's magnetic order, and no other was tried at the face.", "The surface stress is rough: in our test on one face of a metal, it went from 0.8 to 1.9 N/m with the mesh and the thickness.", "The moments are sizes, for each element's outermost atoms, however deep those lie. Each is within a sphere whose radius is about 0.4 of its atom's shortest bond, so a change in that bond at the face changes the value by that alone.", "The slab's two sides differ, so its energy and stress are their means, and any pair of numbers is in the order of the terminations.", "The slab is bare and stoichiometric. A learned potential (PET-OMat) chose its cut and starting positions, from which r²SCAN relaxed it, with its middle held. A reconstruction may have been missed, and no other thickness was tried.", "The values leave out spin–orbit coupling.", "The remaining notes are on the crystal's structure and ground state.", "r²SCAN can give a metal moments that are too large, or that the real one lacks, and can choose the wrong order."], "values": {"mean_surface_energy_J_per_m2": 2.55, "work_function_eV": [4.85, 4.11], "mean_tensile_surface_stress_averaged_over_directions_N_per_m": 1.6, "outer_atoms_move_out_from_slab_middle_A": [{"Si": -0.18}, {"Co": -0.01}], "moment_within_spheres_of_topmost_atoms_μB": [{"Co": 0.48}, {"Co": 1.56}], "their_moment_within_spheres_in_the_crystal_μB": [{"Co": 0.74}, {"Co": 0.74}]}, "structure": {"cell": {"a": 11.3}, "sites": [["Hf", "24e", 0.293, 0, 0], ["Co", "32f", 0.1197, 0.1197, 0.1197], ["Co", "32f", 0.3272, 0.3272, 0.3272], ["Si", "4a", 0, 0, 0], ["Si", "24d", 0, 0.25, 0.25]], "relaxed_in": "r²SCAN", "starting_structure": "a calculated one from the Materials Project", "slab": {"atoms": 58, "thickness_A": 13.0, "surface_cell": {"a": 7.99, "b": 7.99, "gamma": 120.0}}}, "ground_state": {"method": "r²SCAN", "program": "dft", "energy_above_hull_meV_per_atom": 0, "magnetic_order": "antiferromagnetic"}, "notes_on_the_results": {"notes": ["The cut breaks 21.7 Co–Si (2.31 to 2.48 Å), 10.9 Co–Co (2.49 Å), 10.9 Hf–Co (2.79 Å), 10.9 Hf–Hf (3.31 Å) and 10.9 Hf–Si (2.87 Å) bonds per nm², for the two new faces together.", "Another cut of this face gives 2.47 J/m², as the mean of its two sides."]}, "run_times": {"this_property": ["The learned potential PET-OMat, first guess at the structure, which DFT may not use (29 atoms): 9 s on 4 vCPUs (AMD EPYC).", "The learned potential PET-OMat, screening and relaxations of candidate slabs, 3 runs (at most 96 atoms): from 33 s (1 face) to 87 s (4 faces) on 16 vCPUs, summing to 3.0 min.", "r²SCAN relaxation in a fixed cell, 5 runs (spin-polarised, cell with vacuum, 6 steps): from 3.1 min (58 atoms, 25 k-points) to 12 min (87 atoms, 20 k-points) on 16 vCPUs (Intel Xeon), summing to 33 min.", "r²SCAN relaxation in a fixed cell (87 atoms, 20 k-points, spin-polarised, cell with vacuum, 6 steps): 30 s on one H100 GPU.", "r²SCAN single point, 7 runs (spin-polarised): from 4.3 min (58 atoms, 49 k-points, cell with vacuum) to 10 min (87 atoms, 35 k-points, cell with vacuum) on 16 vCPUs, summing to 48 min.", "r²SCAN single point, 2 runs (spin-polarised): 11 s (29 atoms, 490 k-points) and 20 s (87 atoms, 35 k-points, cell with vacuum) on one H100 GPU.", "Together these used 22 vCPU-hours and 60 s of an H100.", "These runs were for 6 cuts of its faces together."]}}